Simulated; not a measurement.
{"formula": "Ba2InSbSe5", "space_group": "Cmc2_1", "property": "the gap and the moments in a hybrid functional", "method": {"name": "a hybrid functional, starting from the crystal as relaxed in r²SCAN+rVV10", "program": "dft", "settings": {"hybrid": "B3LYP"}, "run_in": "B3LYP", "as_run": ["The DFT code calculated the crystal as relaxed in r²SCAN+rVV10, with no atom moved, in B3LYP, which has 20% exact exchange at every range, with parameters fitted to molecules."], "in_general": "Bands and any moments are made self-consistent in the hybrid from the ground state's magnetic order, with atoms held and without spin–orbit coupling. The less a crystal screens, the more exact exchange it needs. In our tests against 125 nonmagnetic solids' measured gaps, HSE06 was mostly nearer where PBE0 gave under 5 eV, which averaged 0.5 too wide. PBE0 was nearer above. Beyond 6.5 eV both fell short. The DFT code gives the levels and the moments, and our own scripts find the band edges among them."}, "notes": ["The DFT code calculated the crystal as relaxed in r²SCAN+rVV10, with no atom moved, in B3LYP, which has 20% exact exchange at every range, with parameters fitted to molecules."], "values": {"band_gap_by_B3LYP_in_eV": 1.83}, "structure": {"cell": {"a": 4.304, "b": 19.022, "c": 13.157}, "sites": [["Ba", "4a", 0, 0.1134, 0], ["Ba", "4a", 0, 0.1297, 0.3788], ["In", "4a", 0, 0.4393, 0.2418], ["Sb", "4a", 0, 0.218, 0.6658], ["Se", "4a", 0, 0.0439, 0.6306], ["Se", "4a", 0, 0.2836, 0.0252], ["Se", "4a", 0, 0.3104, 0.3213], ["Se", "4a", 0, 0.3545, 0.687], ["Se", "4a", 0, 0.4963, 0.9121]], "relaxed_in": "r²SCAN+rVV10", "starting_structure": "a measured one from the Crystallography Open Database"}, "notes_on_the_results": {"notes": ["Band gap (B3LYP): 1.83 eV, indirect, from a point near k = (0.27, 0.95, 0.01) to Γ. The least direct gap is 2.34 eV, at Γ. r²SCAN+rVV10's own gap is 1.12 eV, and its least direct gap is 1.62 eV. Here k is in the reciprocal axes of the conventional cell."]}, "run_times": {"this_calculation": ["B3LYP single point with band energies (18 atoms, 40 k-points, bands at 5 k-points): 94 s on 32 vCPUs (AMD EPYC)."]}}